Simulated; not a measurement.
{"formula": "NiSe4", "space_group": "P2_1/c", "property": "magnetocrystalline anisotropy and orbital moments", "method": {"name": "r²SCAN with spin–orbit coupling, in the projected form, by second variation, summed by tetrahedra, without the spins' canting", "program": "dft", "known_error": "On 20 ferromagnetic metals in our tests, given their measured structures and orders, it had the measured easy direction for 16 and the anisotropy constant within a factor of two for 10, but another order can reverse its sign. r²SCAN has no unique form for spins that can tilt. On 60 random magnets with small cells, in the DFT code but with smearing, older PAW data and coarser k-meshes, the spin–orbit part in its multicollinear form, which we trust less, differed from the projected form's by a median of 21%, and had the other sign for 6."}, "notes": ["The anisotropy is for 0 K, and includes the dipolar energy. We haven't tested the orbital moments against measurements.", "An element's sites are numbered as they come in the structure.", "The remaining notes are on the crystal's structure and ground state.", "Without a U, r²SCAN+rVV10 can turn an insulating sulfide or selenide with moments into a metal, as r²SCAN did GaV₄S₈ in our tests, though most such metals had no gap in HSE06 either."], "caution": "The crystal's structure or ground state is in some doubt; see the notes after the results.", "values": {"anisotropy_constant_MJ_per_m3": 0.054, "anisotropy_energy_meV_per_magnetic_atom": 0.036, "easy_axis": "[−0.05 0 1]", "hard_axis": "b", "direction_is_clear_of_the_k_point_error": false, "orbital_moments_μB": {"spins along [−0.05 0 1]": {"Ni": 0.024, "Se1": -0.005, "Se2": 0.006}, "spins along [1 0 0.08]": {"Ni": 0.037, "Se1": -0.003, "Se2": 0.002}}}, "structure": {"cell": {"a": 6.447, "b": 4.896, "c": 6.776, "beta": 92}, "sites": [["Ni", "2a", 0, 0, 0], ["Se", "4e", 0.1866, 0.1835, 0.7246], ["Se", "4e", 0.2805, 0.6867, 0.0348]], "relaxed_in": "r²SCAN+rVV10", "starting_structure": "a calculated one from the Alexandria database"}, "ground_state": {"method": "r²SCAN+rVV10", "program": "dft", "energy_above_hull_meV_per_atom": 77, "magnetic_order": "ferromagnetic"}, "notes_on_the_results": {"notes": ["Spin–orbit coupling is added to the collinear state by second variation. In r²SCAN the spin moments within atomic spheres are Ni 0.50 μB.", "The easiest direction comes out as [−0.05 0 1]. Spins along [1 0 0.08] cost 0.036 meV per magnetic atom more, and along b, the hardest, 0.175. The barrier between the first two is K = 0.054 MJ/m³, to within about 0.073 from the k-points and how they are summed. K is too near its error, so which direction is easier isn't settled.", "In meV per magnetic atom, the energy along [1 0 0.08] less that along [−0.05 0 1] is made of +0.0211 from spin–orbit coupling in second variation with smearing, +0.0139 from removing the smearing and +0.0010 from the dipolar fields between the atoms (without a sample's shape). Half the change in each element's spin–orbit energy is Ni −0.0172, Se +0.0479. That splits what two elements cause together equally between them, and would add up to the first part if second order were exact. Here the shares add up to +0.0308, which is far from it, so they are at best a rough guide to which element causes the anisotropy.", "Orbital moments are means over a site's atoms, projected on orthogonalised (Löwdin) atomic orbitals, in second variation, and positive where parallel to the atom's spin.", "The dipolar part is summed over the spin density of the run without spin–orbit coupling. It leaves out each atom's field on itself, taking an atom to be all the points that lie nearest to it.", "In its projected form, r²SCAN sees the spin density only along the direction that is being tested, so a tilt of the spins away from that direction has no exchange field. Symmetry lets the spins cant when they lie along some of these directions. The projected form leaves out the energy of that canting, which can exceed the whole anisotropy, and reverse its sign.", "The finest k-mesh has 1,536 points. The directions' energies are summed on it by tetrahedra, which have no smearing but converge more slowly with the k-mesh. The density, the spin and orbital moments and the elements' shares have a Gaussian smearing of 0.1 eV. The PAW data and the cutoff, of 528 eV, are the defaults of the DFT code.", "The remaining notes are on the crystal's structure and ground state.", "DFT often gives a metal weak moments that the real one lacks, so this one's may not be real."]}, "run_times": {"this_property": ["r²SCAN single point (10 atoms, 192 k-points, spin-polarised): 38 s on 8 vCPUs (Intel Xeon).", "NumPy and SciPy, dipolar sum over the spin density: 6 s on 8 vCPUs (Intel Xeon).", "r²SCAN single point with force-theorem magnetic anisotropy, continued from the converged state (10 atoms, 192 k-points, 1,536-point k-mesh for the non-self-consistent bands, spin-polarised): 4.7 min on 8 vCPUs (Intel Xeon).", "Together these used 43 vCPU-minutes."]}}